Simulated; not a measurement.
{"formula": "Ag2Bi2SeS3", "space_group": "Imm2", "property": "electric field gradients and quadrupole couplings", "method": {"name": "r²SCAN", "program": "dft", "known_error": "In our tests on 74 crystals, 83 quadrupole couplings of various elements lay typically 10% from the measured ones, and within 25% four times in five, though small ones can be far off."}, "notes": ["The gradients are for atoms at rest. Vzz is the tensor's principal value of largest size. A coupling is the size of eQVzz/h, for the isotope's tabulated quadrupole moment Q (Stone, IAEA, INDC(NDS)-0833, 2021, and for Bi arXiv:2503.19488). A site's number counts its element's sites in the structure's order. The gradients are calculated with harder PAW data than usual, which can change the gradients at elements other than Bi by about a tenth.", "Spin–orbit coupling is left out, which can move the gradients at and beside Bi. In our tests it moved some heavy elements' by next to nothing, and Bi's in Bi₂Se₃ by over half.", "The remaining notes are on the crystal's structure and ground state.", "r²SCAN puts Cu's and Ag's filled d levels too high, so such a compound's gap is typically 0.6 to 1.1 eV too narrow, and can close.", "With spin–orbit coupling a gap in r²SCAN is usually too narrow, so it needn't be nearer the real one than the gap without."], "caution": "Some of these results are doubtful; see the notes after them.", "values": {"sites": {"Ag1": {"Vzz_1e21_V_per_m2": 4.01, "asymmetry": 0.37}, "Ag2": {"Vzz_1e21_V_per_m2": -4.06, "asymmetry": 0.94}, "Bi1": {"Vzz_1e21_V_per_m2": -13.8, "asymmetry": 0.72, "Vzz_axis": "along c (along its bonds to S and Se)", "isotope": "209Bi", "quadrupole_coupling_size_MHz": 141, "highest_NQR_line_MHz": 22.4}, "Bi2": {"Vzz_1e21_V_per_m2": 14.7, "asymmetry": 0.61, "Vzz_axis": "along a (towards a neighbouring S)", "isotope": "209Bi", "quadrupole_coupling_size_MHz": 150, "highest_NQR_line_MHz": 24.3}, "Se": {"Vzz_1e21_V_per_m2": 13.9, "asymmetry": 0.19}, "S1": {"Vzz_1e21_V_per_m2": -5.98, "asymmetry": 0.65, "isotope": "33S", "quadrupole_coupling_size_MHz": 10.0, "highest_NQR_line_MHz": 5.36}, "S2": {"Vzz_1e21_V_per_m2": 5.15, "asymmetry": 0.83, "isotope": "33S", "quadrupole_coupling_size_MHz": 8.65, "highest_NQR_line_MHz": 4.79}, "S3": {"Vzz_1e21_V_per_m2": 6.29, "asymmetry": 0.54, "isotope": "33S", "quadrupole_coupling_size_MHz": 10.5, "highest_NQR_line_MHz": 5.52}}}, "structure": {"cell": {"a": 5.582, "b": 5.706, "c": 11.679}, "sites": [["Ag", "2a", 0, 0, 0], ["Ag", "2b", 0, 0.5, 0.2339], ["Bi", "2a", 0, 0, 0.4938], ["Bi", "2b", 0, 0.5, 0.7462], ["Se", "2a", 0, 0, 0.7532], ["S", "2a", 0, 0, 0.2587], ["S", "2b", 0, 0.5, 0.5105], ["S", "2b", 0, 0.5, 0.9956]], "relaxed_in": "r²SCAN", "starting_structure": "a calculated one from the Materials Project"}, "ground_state": {"method": "r²SCAN", "program": "dft", "energy_above_hull_meV_per_atom": 49, "magnetic_order": "none"}, "notes_on_the_results": {"notes": ["By Löwdin's projections, Bi1's p orbital along the axis of Vzz holds 0.76 electrons, and the two across it 0.72 each on average; Bi2's p orbital along the axis of Vzz holds 0.71 electrons, and the two across it 0.76 each on average. These counts move charge from anions to cations, so they compare only between sites with like neighbours, and to about 0.03 electron. In our tests an imbalance of under 0.2 electron followed the gradient poorly.", "Where the asymmetry is near 1, Vzz's sign and axis say little.", "The remaining notes are on the crystal's structure and ground state.", "Spin–orbit coupling takes the ground state's density of states at the Fermi level from 0.00 to 0.03 per eV per atom."]}, "run_times": {"this_property": ["r²SCAN single point with electric field gradients (8 atoms, 200 k-points, 800 eV cutoff): 47 s on 4 vCPUs (AMD EPYC).", "r²SCAN single point (8 atoms, 200 k-points): 21 s on 4 vCPUs (AMD EPYC).", "Together these used 4.5 vCPU-minutes."]}}